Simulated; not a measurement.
{"material": "amorphous Ta₆₆Ge₂₉Nb₅ oxide", "family": "optical oxide films and glasses", "design": {"base": "Ta", "second": "Nb", "second_percent": 5, "third": "Ge", "third_percent": 29, "fourth": null, "fourth_percent": 0}, "nominal_atomic_percent": {"Ge": 8.64, "Nb": 1.49, "O": 70.19, "Ta": 19.67}, "method": "One cell of this glass, which learned potentials quenched from the melt and DFT then relaxed. One cell's values scatter about the glass's. Springs kept the hot anions from pairing. So fast a quench leaves more disorder than a real glass has, and the composition may really crystallise or unmix. VASP then calculated the cells in r²SCAN+rVV10 at one k-point, without spin. A cell counts as relaxed if no force is over 0.15 eV/Å. A learned potential proposes how the ions follow a strain or a field, and directions in which it slides are pinned. That can leave one cell's modulus a fifth too high. The moduli are Voigt's averages, an upper bound. Neighbours are counted within 1.32 times the cation's usual distance to its three nearest anions, and their means are over the cations. The mean bond length averages each kind of bond's median. The formation energy is from the elements' crystals and molecules, whose runs had their own cutoff and k-meshes, with no correction. The electrons' responses are plain r²SCAN's. The spectrum is of independent electrons on a finer mesh, with the empty bands raised by HSE06's shift. Tauc's line is fitted where α is 30,000 to 200,000 per cm, and no gap is given where it ends well below the cells' lowest transitions. The index is at 633 nm, from ε∞ in a finite field, with that spectrum's dispersion.", "check_against_measurements": {"summary": "Against measurements on dense films and bulk glasses of oxides and oxynitrides, this method's mean error, and its root-mean-square error in a change, were: density 1% low and 5% (45 cases); Young's modulus 18% low and 21% (29 cases); index 1% high and 3% (34 cases); dielectric constant κ 3% low and 37% (76 cases); Tauc gap 13% low and 23% (31 cases, and 1 with no value). Over amorphous materials of all sorts, they were 1% high and 2% for 50 bond lengths, and 1% high and 13% for 53 coordination numbers. No formation energy or thermal conductivity was compared.", "properties": {"density": {"bar": "met", "least_change_taken_as_resolved": "12%"}, "Young's modulus": {"bar": "missed, with an error in a change of 21% (23% among films), against a bar of 11% and 64% for predicting no change", "least_change_taken_as_resolved": "26%"}, "refractive index": {"bar": "missed, with an error in a change of 4.1% among films, against a bar of 3.5% and 19% for predicting no change", "least_change_taken_as_resolved": "7%"}, "dielectric constant κ": {"bar": "missed, with an error in a change of 37% (45% among films), against a bar of 15% and 90% for predicting no change", "least_change_taken_as_resolved": "57%"}, "Tauc gap": {"bar": "missed, with an error in a change of 23%, against a bar of 9% and 39% for predicting no change", "least_change_taken_as_resolved": "26%"}, "mean bond length": {"bar": "missed, with an error in a change of 2.7% among films, against a bar of 2% and 22% for predicting no change", "least_change_taken_as_resolved": "4%"}, "mean coordination number": {"bar": "missed, with an error in a change of 13% (15% among films), against a bar of 10% and 69% for predicting no change", "least_change_taken_as_resolved": "17%"}}}, "atoms_in_the_cell": {"Ge": 9, "Nb": 1, "O": 68, "Ta": 19}, "density_g_per_cm3": 5.989, "youngs_modulus_gpa": 65.5, "mean_coordination": 5.034, "mean_bond_length_angstrom": 1.899, "formation_energy_ev_per_atom": -2.623, "static_dielectric_constant": 17.06, "refractive_index": 1.935, "tauc_gap_ev": 4.84, "bulk_modulus_gpa": 50.288, "shear_modulus_gpa": 25.528, "electronic_dielectric_constant": 3.608, "hse06_gap_between_levels_at_gamma_ev": 4.761, "failures": [], "structure_from_the_learned_potential": {"cubic_cell_side_angstrom": 11.513, "positions_angstrom": {"Ge": [[5.474, 0.996, 5.804], [9.206, 3.972, 6.933], [5.308, 4.002, 10.344], [1.876, 9.862, 8.513], [6.559, 2.122, 1.431], [11.243, 2.423, 0.326], [10.479, 8.974, 7.855], [2.953, 4.103, 3.618], [3.597, 3.083, 6.412]], "Nb": [[6.188, 9.103, 6.795]], "O": [[2.142, 11.365, 7.626], [0.267, 10.074, 11.413], [7.725, 8.431, 6.482], [10.372, 7.585, 9.006], [1.595, 4.406, 4.671], [7.96, 0.696, 9.386], [9.167, 9.293, 10.572], [9.18, 4.023, 2.841], [0.536, 0.772, 4.701], [3.895, 5.508, 3.082], [5.41, 7.379, 2.539], [4.977, 2.13, 0.775], [10.293, 10.116, 3.847], [6.449, 9.678, 8.714], [9.5, 11.298, 1.716], [1.353, 2.449, 11.202], [2.979, 6.661, 9.233], [1.952, 10.025, 5.287], [6.032, 10.978, 6.338], [3.687, 3.356, 10.44], [4.749, 7.568, 11.324], [10.172, 1.824, 10.631], [11.36, 1.633, 1.879], [0.741, 8.042, 3.91], [10.327, 8.554, 1.45], [0.926, 7.586, 10.748], [9.178, 4.316, 10.148], [7.935, 2.24, 0.4], [6.706, 0.544, 2.26], [0.863, 6.306, 6.386], [2.817, 6.175, 0.621], [10.998, 4.105, 0.688], [2.989, 7.238, 5.04], [7.455, 9.153, 2.537], [4.932, 2.169, 7.059], [8.211, 3.976, 5.513], [6.696, 3.239, 2.752], [5.548, 4.877, 0.361], [9.009, 7.538, 4.059], [9.204, 5.526, 7.762], [6.658, 6.091, 4.274], [5.378, 8.418, 5.087], [2.961, 4.527, 7.304], [11.11, 8.637, 6.295], [7.136, 10.538, 11.364], [2.87, 0.464, 0.532], [2.695, 3.195, 2.131], [3.815, 0.637, 5.134], [10.82, 3.749, 6.238], [2.753, 9.565, 9.993], [0.238, 4.798, 8.562], [1.991, 2.347, 6.455], [2.232, 8.552, 7.426], [9.133, 10.035, 8.054], [0.948, 10.814, 2.492], [4.074, 3.334, 4.73], [0.162, 9.833, 8.85], [5.034, 7.762, 7.73], [4.867, 5.682, 6.117], [6.756, 1.72, 4.913], [8.056, 6.267, 1.646], [5.384, 5.197, 9.039], [10.84, 6.302, 2.591], [9.384, 1.485, 3.92], [10.111, 6.477, 11.263], [6.592, 3.013, 9.851], [2.681, 8.877, 1.041], [8.809, 2.728, 8.045]], "Ta": [[1.467, 8.152, 5.704], [8.447, 2.471, 9.966], [3.072, 2.347, 0.47], [7.778, 10.706, 1.564], [0.988, 4.511, 6.545], [4.26, 6.126, 7.932], [10.273, 5.614, 9.334], [2.787, 7.723, 10.814], [7.417, 7.261, 3.054], [8.081, 2.852, 4.026], [4.585, 6.297, 1.142], [1.761, 10.455, 0.901], [10.836, 0.368, 3.212], [10.546, 8.327, 3.303], [9.813, 5.272, 1.566], [4.783, 6.737, 4.561], [10.709, 8.399, 11.091], [2.062, 0.308, 5.764], [7.928, 10.376, 9.525]]}}, "structure_relaxed_by_dft": {"cubic_cell_side_angstrom": 11.35, "positions_angstrom": {"Ge": [[5.421, 0.875, 5.803], [9.084, 3.97, 6.751], [5.221, 4.024, 10.268], [1.582, 9.713, 8.525], [6.458, 1.936, 1.339], [10.985, 2.45, 0.172], [9.845, 8.683, 7.577], [2.902, 3.956, 3.631], [3.645, 3.03, 6.425]], "Nb": [[6.484, 8.844, 6.671]], "O": [[1.644, 11.244, 7.647], [0.202, 10.14, 11.119], [8.224, 8.282, 6.682], [9.71, 7.5, 8.971], [1.615, 4.351, 4.711], [7.497, 0.735, 9.011], [8.825, 9.475, 10.875], [8.985, 3.89, 2.616], [0.528, 0.891, 4.634], [3.863, 5.387, 3.139], [5.291, 7.357, 2.608], [4.942, 2.198, 0.569], [10.361, 9.961, 3.722], [6.459, 9.232, 8.594], [9.441, 11.175, 1.65], [1.286, 2.307, 10.967], [3.003, 6.686, 9.107], [1.813, 9.906, 5.258], [6.047, 10.641, 6.264], [3.536, 3.542, 10.3], [4.658, 7.516, 11.228], [9.964, 1.804, 10.276], [11.044, 1.872, 1.815], [0.899, 7.79, 3.885], [10.524, 8.457, 1.347], [0.809, 7.385, 10.574], [8.714, 4.329, 9.964], [7.813, 2.096, 0.274], [6.723, 0.396, 2.172], [1.073, 6.196, 6.448], [2.776, 6.051, 0.7], [10.751, 4.192, 0.253], [3.253, 7.334, 5.18], [7.43, 8.986, 2.341], [4.936, 2.049, 7.086], [8.06, 3.988, 5.356], [6.495, 3.073, 2.66], [5.584, 4.87, 0.435], [8.992, 7.481, 4.056], [9.093, 5.497, 7.609], [6.574, 5.672, 3.97], [6.097, 8.0, 4.906], [3.047, 4.458, 7.365], [10.972, 8.458, 6.273], [6.647, 10.638, 11.11], [3.011, 0.454, 0.371], [2.652, 3.095, 2.115], [3.74, 0.508, 5.275], [10.692, 3.723, 6.075], [2.54, 9.496, 10.0], [0.152, 4.668, 8.493], [1.975, 2.388, 6.543], [2.234, 8.539, 7.423], [9.06, 10.147, 8.159], [1.041, 10.966, 2.287], [4.033, 3.127, 4.699], [11.269, 9.246, 8.864], [5.108, 7.638, 7.313], [4.935, 5.362, 6.056], [6.666, 1.607, 4.882], [7.957, 6.304, 1.654], [5.395, 5.316, 9.023], [10.702, 6.132, 2.532], [9.238, 1.468, 3.879], [9.813, 6.511, 11.101], [6.358, 2.975, 9.588], [2.522, 8.729, 1.094], [8.695, 2.684, 7.815]], "Ta": [[1.481, 8.006, 5.732], [8.197, 2.405, 9.678], [3.004, 2.354, 0.397], [7.78, 10.441, 1.276], [1.004, 4.358, 6.637], [4.246, 6.069, 7.828], [9.993, 5.508, 9.323], [2.679, 7.575, 10.788], [7.348, 7.193, 3.175], [7.91, 2.794, 3.915], [4.573, 6.245, 1.226], [1.78, 10.383, 0.709], [10.707, 0.444, 3.071], [10.573, 8.157, 3.189], [9.605, 5.237, 1.443], [4.84, 6.482, 4.564], [10.536, 8.441, 10.727], [1.906, 0.318, 5.782], [7.661, 10.314, 9.472]]}}, "run_times": ["melt and quench on the learned potential PET-MAD-S 1.6 (with VASP's single points, to correct its pressure), 6 runs (97 to 101 atoms): 6,169 to 7,668 s each on 4 vCPUs (AMD EPYC).", "r²SCAN+rVV10 relaxation in VASP, 6 runs (97 to 101 atoms): 475 to 3,402 s each on 16 vCPUs (AMD EPYC).", "r²SCAN response to a field in VASP, 4 runs (97 to 101 atoms): 1,299 to 3,946 s each on 16 vCPUs (AMD EPYC, Intel Xeon).", "r²SCAN+rVV10 force constants in VASP, 4 runs (97 to 101 atoms): 930 to 1,409 s each on 16 vCPUs (AMD EPYC, Intel Xeon).", "r²SCAN+rVV10 elastic constants in VASP, 6 runs (97 to 101 atoms): 1,668 to 3,182 s each on 16 vCPUs (AMD EPYC, Intel Xeon).", "HSE06 levels in VASP, 4 runs (97 to 101 atoms): 315 to 397 s each on 16 vCPUs (AMD EPYC).", "r²SCAN optical spectrum in VASP, 4 runs (97 to 101 atoms): 677 to 929 s each on 16 vCPUs (AMD EPYC, Intel Xeon)."]}